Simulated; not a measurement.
{"formula": "C6H4N2O2S3", "space_group": "P2_1/c", "property": "electric field gradients and quadrupole couplings", "method": {"name": "r²SCAN+rVV10", "program": "dft", "known_error": "In our tests on 74 crystals, 83 quadrupole couplings of various elements lay typically 10% from the measured ones, and within 25% four times in five, though small ones can be far off."}, "notes": ["The gradients are for atoms at rest. Vzz is the tensor's principal value of largest size. A coupling is the size of eQVzz/h, for the isotope's tabulated quadrupole moment Q (Stone, IAEA, INDC(NDS)-0833, 2021). A site's number counts its element's sites in the structure's order.", "Our tests had no ²H, and no ¹⁴N in a molecule. Where water or a CH₃, NH₃ or NH₄ group turns, a measured coupling is an average, and can be far smaller.", "The remaining notes are on the crystal's structure and ground state.", "In a crystal of molecules, the gap in r²SCAN+rVV10 was typically 35 to 45% narrower than by G₀W₀ in our tests."], "values": {"sites": {"C1": {"Vzz_1e21_V_per_m2": -2.47, "asymmetry": 0.59}, "C2": {"Vzz_1e21_V_per_m2": 1.2, "asymmetry": 0.42}, "C3": {"Vzz_1e21_V_per_m2": -2.65, "asymmetry": 0.12}, "C4": {"Vzz_1e21_V_per_m2": -2.42, "asymmetry": 0.07}, "C5": {"Vzz_1e21_V_per_m2": -2.32, "asymmetry": 0.6}, "C6": {"Vzz_1e21_V_per_m2": 1.24, "asymmetry": 0.38}, "H1": {"Vzz_1e21_V_per_m2": 2.82, "asymmetry": 0.07, "isotope": "2H", "quadrupole_coupling_size_MHz": 0.195, "highest_NQR_line_MHz": 0.149}, "H2": {"Vzz_1e21_V_per_m2": 2.95, "asymmetry": 0.06, "isotope": "2H", "quadrupole_coupling_size_MHz": 0.204, "highest_NQR_line_MHz": 0.156}, "H3": {"Vzz_1e21_V_per_m2": 2.84, "asymmetry": 0.09, "isotope": "2H", "quadrupole_coupling_size_MHz": 0.196, "highest_NQR_line_MHz": 0.152}, "H4": {"Vzz_1e21_V_per_m2": 2.91, "asymmetry": 0.06, "isotope": "2H", "quadrupole_coupling_size_MHz": 0.201, "highest_NQR_line_MHz": 0.154}, "O1": {"Vzz_1e21_V_per_m2": 11.7, "asymmetry": 0.17, "isotope": "17O", "quadrupole_coupling_size_MHz": 7.23, "highest_NQR_line_MHz": 2.16}, "O2": {"Vzz_1e21_V_per_m2": 11.7, "asymmetry": 0.16, "isotope": "17O", "quadrupole_coupling_size_MHz": 7.22, "highest_NQR_line_MHz": 2.16}, "N1": {"Vzz_1e21_V_per_m2": -8.85, "asymmetry": 0.2, "Vzz_axis": "at 55° to its shortest bond (to C)", "isotope": "14N", "quadrupole_coupling_size_MHz": 4.38, "highest_NQR_line_MHz": 3.5}, "N2": {"Vzz_1e21_V_per_m2": -8.81, "asymmetry": 0.19, "Vzz_axis": "at 55° to its shortest bond (to C)", "isotope": "14N", "quadrupole_coupling_size_MHz": 4.35, "highest_NQR_line_MHz": 3.47}, "S1": {"Vzz_1e21_V_per_m2": 14.8, "asymmetry": 0.13, "isotope": "33S", "quadrupole_coupling_size_MHz": 24.9, "highest_NQR_line_MHz": 12.5}, "S2": {"Vzz_1e21_V_per_m2": 14.8, "asymmetry": 0.14, "isotope": "33S", "quadrupole_coupling_size_MHz": 24.9, "highest_NQR_line_MHz": 12.5}, "S3": {"Vzz_1e21_V_per_m2": -1.22, "asymmetry": 0.11, "isotope": "33S", "quadrupole_coupling_size_MHz": 2.04, "highest_NQR_line_MHz": 1.02}}}, "structure": {"cell": {"a": 5.64, "b": 21.466, "c": 7.548, "beta": 112.72}, "sites": [["C", "4e", 0.0091, 0.0679, 0.2945], ["C", "4e", 0.1373, 0.5877, 0.5127], ["C", "4e", 0.2322, 0.0603, 0.2634], ["C", "4e", 0.3122, 0.2257, 0.2621], ["C", "4e", 0.4337, 0.7174, 0.2089], ["C", "4e", 0.4555, 0.6814, 0.7361], ["H", "4e", -0.0075, 0.0625, 0.4317], ["H", "4e", 0.1703, 0.191, 0.2549], ["H", "4e", 0.3375, 0.6728, 0.1879], ["H", "4e", 0.4212, 0.0478, 0.3647], ["O", "4e", 0.2196, 0.6, 0.8697], ["O", "4e", 0.4138, 0.0663, 0.715], ["N", "4e", 0.201, 0.5837, 0.3638], ["N", "4e", 0.302, 0.7294, 0.7078], ["S", "4e", 0.1793, 0.0731, 0.0291], ["S", "4e", 0.2335, 0.1976, 0.7356], ["S", "4e", 0.3601, 0.6039, 0.746]], "relaxed_in": "r²SCAN+rVV10", "starting_structure": "a measured one from the Crystallography Open Database"}, "ground_state": {"method": "r²SCAN+rVV10", "program": "dft", "energy_above_hull_meV_per_atom": 347, "magnetic_order": "none"}, "notes_on_the_results": {"notes": ["By Löwdin's projections, N1's p orbital along the axis of Vzz holds 1.58 electrons, and the two across it 1.14 each on average; N2's p orbital along the axis of Vzz holds 1.59 electrons, and the two across it 1.14 each on average. These counts move charge from anions to cations, so they compare only between sites with like neighbours, and to about 0.03 electron. In our tests such counts followed large changes of a gradient, but not always those of about 10%."]}, "run_times": {"this_property": ["r²SCAN+rVV10 single point with electric field gradients (68 atoms, 60 k-points): 43 s on 16 vCPUs (Intel Xeon).", "r²SCAN+rVV10 single point (68 atoms, 60 k-points): 28 s on 16 vCPUs (AMD EPYC).", "Together these used 19 vCPU-minutes."]}}